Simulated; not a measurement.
{"formula": "V2AlC", "space_group": "P6_3/mmc", "property": "the elastic constants, and the bulk, shear and Young's moduli", "method": {"name": "small strains, starting from the crystal as relaxed in r²SCAN", "program": "our DFT code", "run_in": "r²SCAN", "as_run": ["Our DFT code strained the relaxed crystal, in r²SCAN."], "in_general": "The cell is strained slightly along each independent direction, its atoms are relaxed, and the elastic constants are read from the stresses, in the ground state's own method and magnetic order. The moduli are Hill's means for a dense polycrystal at 0 K. They say how a perfect crystal gives at first, and nothing of when it yields or breaks. Our DFT code, VASP or ABINIT gives the forces and stresses, and our own scripts fit the constants to them. Outside our DFT code they also relax the atoms, and they correct VASP's stress for its cutoff."}, "notes": ["Our DFT code strained the relaxed crystal, in r²SCAN."], "values": {"bulk_modulus_in_GPa": 186, "shear_modulus_in_GPa": 139, "Young's_modulus_in_GPa": 333}, "structure": {"cell": {"a": 2.885, "c": 13.116}, "sites": [["V", "4f", "1/3", "2/3", 0.5856], ["Al", "2c", "1/3", "2/3", 0.25], ["C", "2a", 0, 0, 0]], "relaxed_in": "r²SCAN", "starting_structure": "a calculated one from the Materials Project"}, "notes_on_the_results": {"notes": ["Elastic constants in GPa (atoms relaxed under strains of about 2%, x along a and y in the plane of a and b): C₁₁ = 354, C₁₂ = 87.5, C₁₃ = 111, C₃₃ = 347, C₄₄ = 158.", "A polycrystal, by Hill's mean: bulk modulus 186 GPa, shear modulus 139 GPa, Young's modulus 333 GPa, Poisson's ratio 0.20."]}, "run_times": {"this_calculation": ["Our DFT code, r²SCAN relaxation in a fixed cell for the elastic constants, 2 runs (8 atoms, 3,174 k-points, 3 steps): 52 to 62 s each on 4 vCPUs (Intel Xeon 6975P-C).", "Our DFT code, r²SCAN relaxation in a fixed cell for the elastic constants, 2 runs (8 atoms, 3,174 k-points, 4 steps): 39 to 41 s each on one H100 GPU.", "Together these used 7.6 vCPU-minutes and 80 s of an H100."]}}